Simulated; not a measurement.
{"material": "amorphous Si₈₅Ge₉Al₆ oxide", "family": "silicate glasses and oxynitrides", "design": {"base": "Si", "second": "Ge", "second_percent": 9, "third": "Al", "third_percent": 6, "fourth": null, "fourth_percent": 0, "nitrogen": 0}, "nominal_atomic_percent": {"Al": 2.02, "Ge": 3.03, "O": 66.33, "Si": 28.62}, "method": "One cell of this glass, which learned potentials quenched from the melt and DFT then relaxed. One cell's values scatter about the glass's. Springs kept the hot anions from pairing. So fast a quench leaves more disorder than a real glass has, and the composition may really crystallise or unmix. VASP then calculated the cells in r²SCAN+rVV10 at one k-point, without spin. A cell counts as relaxed if no force is over 0.15 eV/Å. A learned potential proposes how the ions follow a strain or a field, and directions in which it slides are pinned. That can leave one cell's modulus a fifth too high. The moduli are Voigt's averages, an upper bound. Neighbours are counted within 1.32 times the cation's usual distance to its three nearest anions, and their means are over the cations. The mean bond length averages each kind of bond's median. The formation energy is from the elements' crystals and molecules, whose runs had their own cutoff and k-meshes, with no correction. The electrons' responses are plain r²SCAN's. The spectrum is of independent electrons on a finer mesh, with the empty bands raised by HSE06's shift. Tauc's line is fitted where α is 30,000 to 100,000 per cm, and no gap is given where it ends well below the cells' lowest transitions. The index is at 633 nm, from ε∞ in a finite field, with that spectrum's dispersion.", "check_against_measurements": {"summary": "Against measurements on dense films and bulk glasses of oxides and oxynitrides, this method's mean error, and its root-mean-square error in a change, were: density 1% low and 5% (45 cases); Young's modulus 18% low and 21% (29 cases); index 1% high and 3% (34 cases); dielectric constant κ 3% low and 37% (76 cases); Tauc gap 13% low and 23% (31 cases, and 1 with no value). Over amorphous materials of all sorts, they were 1% high and 2% for 50 bond lengths, and 1% high and 13% for 53 coordination numbers. No formation energy or thermal conductivity was compared.", "properties": {"density": {"bar": "met", "least_change_taken_as_resolved": "12%"}, "Young's modulus": {"bar": "missed, with an error in a change of 21% (23% among films), against a bar of 11% and 64% for predicting no change", "least_change_taken_as_resolved": "26%"}, "refractive index": {"bar": "missed, with an error in a change of 4.1% among films, against a bar of 3.5% and 19% for predicting no change", "least_change_taken_as_resolved": "7%"}, "dielectric constant κ": {"bar": "missed, with an error in a change of 37% (45% among films), against a bar of 15% and 90% for predicting no change", "least_change_taken_as_resolved": "57%"}, "Tauc gap": {"bar": "missed, with an error in a change of 23%, against a bar of 9% and 39% for predicting no change", "least_change_taken_as_resolved": "26%"}, "mean bond length": {"bar": "missed, with an error in a change of 2.7% among films, against a bar of 2% and 22% for predicting no change", "least_change_taken_as_resolved": "4%"}, "mean coordination number": {"bar": "missed, with an error in a change of 13% (15% among films), against a bar of 10% and 69% for predicting no change", "least_change_taken_as_resolved": "17%"}}}, "atoms_in_the_cell": {"Al": 2, "Ge": 3, "O": 67, "Si": 29}, "density_g_per_cm3": 2.418, "youngs_modulus_gpa": 72.756, "mean_coordination": 4.029, "mean_bond_length_angstrom": 1.639, "formation_energy_ev_per_atom": -2.878, "bulk_modulus_gpa": 41.52, "shear_modulus_gpa": 30.116, "failures": [], "structure_from_the_learned_potential": {"cubic_cell_side_angstrom": 11.435, "positions_angstrom": {"Al": [[9.522, 10.043, 2.731], [2.96, 11.369, 3.427]], "Ge": [[7.151, 5.21, 9.261], [6.599, 9.042, 10.864], [3.439, 0.667, 0.75]], "O": [[3.596, 2.319, 1.441], [2.4, 6.617, 1.391], [10.593, 7.778, 10.339], [7.998, 3.724, 8.966], [0.074, 3.464, 0.752], [3.601, 5.998, 10.575], [5.695, 3.937, 5.633], [3.957, 5.68, 6.233], [5.202, 0.926, 6.783], [4.381, 11.186, 2.289], [8.268, 2.639, 3.843], [9.904, 4.771, 7.451], [0.367, 9.622, 9.104], [4.558, 3.439, 7.804], [6.484, 0.831, 4.602], [0.613, 8.412, 4.68], [5.862, 1.539, 9.147], [1.093, 5.34, 10.795], [11.178, 6.517, 2.944], [3.779, 6.849, 3.769], [10.535, 3.886, 9.799], [8.43, 6.352, 9.612], [8.975, 11.005, 1.383], [3.957, 8.677, 1.924], [10.253, 3.917, 4.987], [1.505, 2.856, 9.945], [11.396, 0.911, 0.788], [5.873, 9.466, 3.569], [7.005, 1.128, 2.01], [9.816, 2.168, 7.904], [6.285, 10.319, 9.71], [11.204, 10.578, 2.799], [2.598, 10.194, 4.543], [9.49, 8.412, 2.237], [6.236, 5.595, 3.746], [4.912, 0.452, 11.304], [1.198, 10.087, 6.718], [6.116, 5.551, 7.857], [7.332, 7.785, 4.837], [10.777, 2.285, 3.018], [3.26, 1.571, 3.948], [1.609, 5.982, 4.855], [10.553, 6.458, 5.527], [10.269, 11.062, 7.386], [3.831, 4.181, 3.554], [0.877, 0.651, 8.578], [6.235, 9.703, 0.997], [9.98, 1.332, 5.386], [9.463, 6.338, 0.698], [8.629, 6.094, 3.13], [8.438, 10.139, 4.104], [7.544, 0.807, 10.923], [8.236, 8.539, 10.991], [2.06, 11.349, 1.859], [6.564, 10.097, 5.975], [3.29, 1.383, 8.553], [7.875, 0.755, 6.888], [9.15, 2.212, 0.952], [1.736, 7.873, 10.577], [4.984, 6.352, 1.343], [2.323, 0.534, 10.837], [6.115, 5.118, 10.671], [0.413, 9.776, 0.318], [2.82, 8.033, 5.984], [5.572, 7.691, 10.497], [5.685, 2.877, 3.246], [8.148, 5.429, 5.601]], "Si": [[9.159, 7.22, 10.789], [3.059, 6.619, 5.229], [9.733, 6.866, 2.228], [0.457, 3.87, 10.666], [0.402, 8.791, 10.467], [0.271, 6.839, 4.453], [3.755, 7.082, 2.165], [5.377, 4.325, 4.116], [6.535, 0.273, 6.128], [9.483, 0.95, 6.894], [6.975, 1.786, 3.446], [5.071, 4.703, 6.945], [7.604, 6.288, 4.336], [1.984, 1.376, 9.491], [5.163, 9.731, 2.177], [10.703, 2.23, 1.394], [0.47, 10.952, 1.424], [3.9, 2.643, 2.983], [5.088, 6.281, 11.143], [9.572, 3.623, 8.543], [1.783, 9.213, 5.495], [6.133, 0.422, 10.268], [7.125, 9.383, 4.606], [0.327, 10.705, 7.929], [8.218, 0.874, 0.939], [9.719, 5.138, 5.903], [9.842, 2.525, 4.307], [2.171, 6.452, 11.202], [4.73, 1.837, 8.042]]}}, "structure_relaxed_by_dft": {"cubic_cell_side_angstrom": 11.401, "positions_angstrom": {"Al": [[9.497, 10.01, 2.729], [2.962, 11.343, 3.42]], "Ge": [[7.131, 5.189, 9.241], [6.584, 9.01, 10.812], [3.44, 0.667, 0.747]], "O": [[3.581, 2.332, 1.427], [2.386, 6.591, 1.386], [10.585, 7.734, 10.334], [7.964, 3.698, 8.928], [0.095, 3.464, 0.767], [3.6, 5.952, 10.548], [5.685, 3.913, 5.627], [3.953, 5.663, 6.202], [5.164, 0.936, 6.742], [4.386, 11.164, 2.284], [8.24, 2.646, 3.828], [9.893, 4.755, 7.444], [0.356, 9.58, 9.07], [4.528, 3.44, 7.792], [6.458, 0.821, 4.565], [0.618, 8.389, 4.65], [5.846, 1.541, 9.103], [1.083, 5.337, 10.743], [11.147, 6.481, 2.928], [3.756, 6.859, 3.763], [10.487, 3.856, 9.795], [8.413, 6.33, 9.573], [8.953, 10.988, 1.397], [3.94, 8.662, 1.892], [10.233, 3.914, 4.972], [1.5, 2.85, 9.915], [11.364, 0.905, 0.781], [5.862, 9.411, 3.551], [6.973, 1.149, 1.978], [9.787, 2.15, 7.883], [6.257, 10.281, 9.654], [11.175, 10.541, 2.804], [2.615, 10.153, 4.522], [9.461, 8.379, 2.234], [6.198, 5.608, 3.765], [4.912, 0.461, 11.264], [1.182, 10.076, 6.685], [6.095, 5.55, 7.844], [7.337, 7.765, 4.852], [10.746, 2.266, 3.01], [3.25, 1.578, 3.938], [1.599, 5.954, 4.845], [10.514, 6.456, 5.515], [10.212, 11.01, 7.364], [3.808, 4.196, 3.544], [0.85, 0.647, 8.558], [6.229, 9.674, 0.982], [9.943, 1.325, 5.368], [9.418, 6.296, 0.698], [8.6, 6.061, 3.133], [8.418, 10.113, 4.102], [7.544, 0.787, 10.863], [8.224, 8.516, 10.952], [2.06, 11.321, 1.858], [6.523, 10.065, 5.962], [3.266, 1.372, 8.514], [7.833, 0.764, 6.86], [9.126, 2.222, 0.93], [1.763, 7.861, 10.538], [4.975, 6.327, 1.357], [2.322, 0.521, 10.801], [6.109, 5.072, 10.66], [0.421, 9.743, 0.322], [2.797, 8.009, 5.995], [5.569, 7.644, 10.465], [5.66, 2.883, 3.238], [8.12, 5.395, 5.604]], "Si": [[9.14, 7.189, 10.756], [3.044, 6.605, 5.221], [9.698, 6.83, 2.222], [0.457, 3.863, 10.639], [0.417, 8.76, 10.439], [0.269, 6.815, 4.435], [3.739, 7.07, 2.158], [5.352, 4.325, 4.117], [6.496, 0.278, 6.097], [9.441, 0.941, 6.871], [6.947, 1.793, 3.421], [5.058, 4.694, 6.932], [7.583, 6.267, 4.345], [1.97, 1.366, 9.462], [5.155, 9.704, 2.162], [10.676, 2.228, 1.387], [0.477, 10.917, 1.428], [3.878, 2.659, 2.971], [5.083, 6.241, 11.125], [9.542, 3.601, 8.526], [1.78, 9.192, 5.476], [6.122, 0.42, 10.217], [7.104, 9.353, 4.601], [0.308, 10.67, 7.904], [8.195, 0.88, 0.922], [9.696, 5.126, 5.9], [9.811, 2.524, 4.296], [2.173, 6.431, 11.161], [4.702, 1.838, 8.01]]}}, "run_times": ["melt and quench on the learned potential PET-MAD-S 1.6 (with VASP's single points, to correct its pressure), 6 runs (98 to 101 atoms): 5,626 to 8,913 s each on 4 vCPUs (AMD EPYC).", "r²SCAN+rVV10 relaxation in VASP, 6 runs (98 to 101 atoms): 393 to 1,511 s each on 16 vCPUs (AMD EPYC, Intel Xeon).", "r²SCAN response to a field in VASP, 4 runs (98 to 101 atoms): 1,288 to 2,755 s each on 16 vCPUs (AMD EPYC).", "r²SCAN+rVV10 force constants in VASP, 4 runs (98 to 101 atoms): 992 to 1,789 s each on 16 vCPUs (AMD EPYC, Intel Xeon).", "r²SCAN+rVV10 elastic constants in VASP, 6 runs (98 to 101 atoms): 1,671 to 3,699 s each on 16 vCPUs (AMD EPYC, Intel Xeon).", "HSE06 levels in VASP, 4 runs (98 to 101 atoms): 184 to 210 s each on 16 vCPUs (AMD EPYC).", "r²SCAN optical spectrum in VASP, 4 runs (98 to 101 atoms): 548 to 1,084 s each on 16 vCPUs (AMD EPYC).", "r²SCAN response to a field in VASP (again, by damped steps, as the Born charges had missed their sum rule), 2 runs (101 atoms): 2,436 to 3,409 s each on 16 vCPUs (AMD EPYC)."]}